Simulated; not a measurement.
{"formula": "K2MoO2S2", "space_group": "C2/c", "property": "spin–orbit splittings at the band edges", "method": {"name": "r²SCAN with spin–orbit coupling", "program": "dft", "known_error": "In our tests on 11 semiconductors with no atom heavier than tellurium, r²SCAN's split-off energies were typically 5% under the measured ones (in Carrier and Wei, arXiv:cond-mat/0403409), while its gaps are usually too narrow, and its spin splittings have had only one test against measurement (Sakano et al., arXiv:1205.3005)."}, "notes": ["The bands, and so the gap, were made self-consistent with spin–orbit coupling, with no atom moved.", "The crystal has an inversion, which with time reversal keeps every level twofold, so no band's spins are split.", "Coordinates of k are in the reciprocal axes of the conventional cell.", "The remaining notes are on the crystal's structure and ground state.", "The gap in r²SCAN+rVV10 is typically 20 to 30% too narrow, by our tests."], "values": {"r²SCAN_gap_without_the_coupling_eV": 2.2, "r²SCAN_gap_with_the_coupling_eV": 2.2, "valence_top_at": "zone-boundary point k = (1, 0, 0)", "conduction_bottom_at": "near k = (0.01, 0.52, 0)", "valence_spin_splitting_meV": 0, "valence_spin_splitting_coefficient_α_eV_Å": 0, "conduction_spin_splitting_meV": 0, "conduction_spin_splitting_coefficient_α_eV_Å": 0}, "structure": {"cell": {"a": 10.937, "b": 7.058, "c": 9.467, "beta": 120.68}, "sites": [["K", "8f", 0.2066, 0.0541, 0.3345], ["Mo", "4e", 0, 0.5731, 0.25], ["O", "8f", 0.1537, 0.4344, 0.3295], ["S", "8f", 0.0168, 0.24, 0.9475]], "relaxed_in": "r²SCAN+rVV10", "starting_structure": "a calculated one from the Materials Project"}, "ground_state": {"method": "r²SCAN+rVV10", "program": "dft", "energy_above_hull_meV_per_atom": 0, "magnetic_order": "none"}, "notes_on_the_results": {"notes": ["Without the coupling, neither edge is a threefold level that lies clear of the other bands, so no split-off energy is given."]}, "run_times": {"this_property": ["r²SCAN single point (14 atoms, 45 k-points): 10 s on 4 vCPUs (AMD EPYC).", "r²SCAN single point (14 atoms, 144 k-points): 8 s on 16 vCPUs (AMD EPYC).", "r²SCAN single point with band energies, 2 runs (14 atoms, 45 k-points): 8 s (bands at 97 k-points) and 10 s (bands at 85 k-points) on 16 vCPUs (AMD EPYC).", "r²SCAN single point with band energies (14 atoms, 45 k-points, bands at 19 k-points): 15 s on 4 vCPUs (AMD EPYC).", "r²SCAN+SOC single point with band energies (14 atoms, 45 k-points, with a search for the band edges over many further k-points): 16 s on 16 vCPUs (AMD EPYC).", "Together these used 13 vCPU-minutes."]}}